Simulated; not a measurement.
{"material": "amorphous Zr₀.₉Ta₀.₁O₂.₀₅ on GaN", "family": "amorphous insulators on GaN and silicon carbide", "design": {"channel": "GaN", "host": "Zr", "guest": "Ta", "share": 0.1, "nitrogen": 0}, "what": "one cell of amorphous Zr₀.₉Ta₀.₁O₂.₀₅", "formula": "Ta4Zr31O72", "method": "Quenched from the melt with the learned potential PET-MAD, which also gave the vibrations, and relaxed with its cell in r²SCAN (our DFT code). The gap with vibrations is from one snapshot, so its difference from the gap at rest is noisy. A gap is at Γ. It passes over one filled level for every 20 anions, and up to as many empty ones that are spread over fewer than ten atoms. The optical permittivity is from r²SCAN in VASP.", "check_against_measurements": {"summary": "Barriers for holes were compared with 18 photoemission values from three groups, mostly of simple oxides on GaN. A change of insulator within one group's values was 0.63 eV off, against 1.03 eV for predicting no change, but among the metal oxides alone it was hardly better than predicting no change. Barriers for electrons failed the same check (1.6 eV off, no better than no change), and oxynitrides, the interface's own dipole and the other properties are unchecked.", "properties": {"barrier for holes": {"bar": "missed, with an error in a change of 0.63 eV, where 0.5 was allowed and predicting no change gives 1.03", "least_change_taken_as_resolved": "0.65 eV"}}, "failed": {"barrier for electrons": "an error in a change of 1.63 eV, against a bar of 0.50 and 1.60 for predicting no change"}}, "known_limit": "Against 12 measured cases on GaN and SiC, ten of this method's conduction edges were within about 0.8 eV, as often high as low. MgO's was about 3 eV too low, and that of an oxide of Al and Ti 1.5 eV too high. So a change in the barrier for electrons between insulators was no better than predicting none.", "caveats": ["By our own rule, a cell is partly crystallised if its cations' strongest Bragg peak is over half a perfect crystal's. Glassy ones have 0.15 to 0.4 of it, and some lie between.", "The hybrid's gaps of these glasses can miss those of real films by about 2 eV either way. Silica's is 9.9 eV against a measured 8.9 (Afanas'ev and Stesmans, 2000), and MgO's barriers on GaN are 2.3 eV for holes and 0.1 for electrons, against a measured 1.2 and 2.8 (Supardan and colleagues, 2019)."], "quench_ps": 13.8, "partly_crystallised": false, "density_g_cm3": 5.773, "optical_permittivity_zz": 4.549, "gap_ev": {"r2scan": 3.96, "hse06": 5.003, "dielectric_dependent_pbe0": 5.49, "dielectric_dependent_pbe0_with_vibrations": 5.074}, "cations": {"Ta": {"anions_around": 6.0, "median_bond_angstrom": 1.981}, "Zr": {"anions_around": 6.774, "median_bond_angstrom": 2.146}}, "largest_force_left_ev_angstrom": 0.029, "structure_from_learned_potential": {"lattice_angstrom": [[11.107, 0.0, 0.0], [0.0, 11.107, 0.0], [0.0, 0.0, 11.107]], "sites_fractional": [["O", 0.0084, 0.9834, 0.332], ["Zr", 0.9977, 0.7894, 0.3252], ["O", 0.048, 0.6526, 0.2022], ["O", 0.7804, 0.503, 0.465], ["Zr", 0.4173, 0.7108, 0.7699], ["Zr", 0.2195, 0.2915, 0.6435], ["Zr", 0.449, 0.5571, 0.5179], ["Zr", 0.4492, 0.2684, 0.4651], ["Zr", 0.9606, 0.4902, 0.5124], ["Zr", 0.3979, 0.002, 0.6802], ["O", 0.3604, 0.3961, 0.5623], ["O", 0.4624, 0.4991, 0.1549], ["O", 0.2145, 0.3851, 0.8046], ["O", 0.6891, 0.0296, 0.8607], ["O", 0.6432, 0.3304, 0.7937], ["O", 0.2453, 0.0659, 0.2815], ["O", 0.9651, 0.6052, 0.6593], ["Zr", 0.448, 0.692, 0.2099], ["O", 0.1638, 0.8272, 0.3965], ["O", 0.1449, 0.5658, 0.9607], ["O", 0.5407, 0.6514, 0.3773], ["O", 0.2096, 0.4071, 0.197], ["O", 0.3167, 0.9467, 0.5219], ["Zr", 0.5518, 0.4852, 0.8604], ["O", 0.8485, 0.058, 0.1159], ["O", 0.0619, 0.2048, 0.2053], ["O", 0.2268, 0.8351, 0.9615], ["O", 0.8218, 0.2105, 0.309], ["O", 0.4358, 0.0226, 0.0025], ["O", 0.5552, 0.4252, 0.4273], ["O", 0.3884, 0.5767, 0.9001], ["O", 0.4494, 0.7962, 0.0529], ["Zr", 0.7158, 0.9453, 0.5103], ["Zr", 0.1683, 0.0112, 0.4304], ["Zr", 0.6513, 0.1569, 0.7258], ["O", 0.639, 0.6935, 0.1715], ["O", 0.7199, 0.9727, 0.3348], ["O", 0.8141, 0.7204, 0.3209], ["O", 0.4054, 0.2294, 0.1286], ["Zr", 0.9493, 0.1629, 0.6376], ["O", 0.0454, 0.6348, 0.4354], ["Zr", 0.1127, 0.555, 0.7736], ["O", 0.6783, 0.2157, 0.0712], ["O", 0.5922, 0.6863, 0.8909], ["O", 0.965, 0.992, 0.754], ["O", 0.8996, 0.6589, 0.9867], ["O", 0.0045, 0.4314, 0.3316], ["Zr", 0.1451, 0.9225, 0.8206], ["Ta", 0.7003, 0.1141, 0.2036], ["O", 0.0087, 0.9189, 0.9698], ["O", 0.2622, 0.0716, 0.808], ["Zr", 0.068, 0.7381, 0.0311], ["Zr", 0.3124, 0.9179, 0.1144], ["O", 0.6691, 0.4452, 0.0058], ["O", 0.5886, 0.2204, 0.2985], ["Zr", 0.7478, 0.8398, 0.1847], ["Zr", 0.9526, 0.7881, 0.6627], ["O", 0.2221, 0.0836, 0.0673], ["Zr", 0.8668, 0.0306, 0.908], ["O", 0.1085, 0.4209, 0.5902], ["O", 0.7544, 0.5357, 0.813], ["Zr", 0.7234, 0.3238, 0.4317], ["Zr", 0.8001, 0.3764, 0.889], ["O", 0.3809, 0.8437, 0.2655], ["O", 0.9755, 0.4199, 0.8258], ["O", 0.1032, 0.1522, 0.5387], ["Zr", 0.6967, 0.5851, 0.3182], ["Zr", 0.9271, 0.3256, 0.213], ["O", 0.3161, 0.2708, 0.3471], ["O", 0.4347, 0.7356, 0.5823], ["Ta", 0.2463, 0.2264, 0.1969], ["O", 0.2513, 0.6274, 0.6816], ["O", 0.4802, 0.1453, 0.7918], ["O", 0.5113, 0.5553, 0.6947], ["Zr", 0.5613, 0.3518, 0.1306], ["Zr", 0.1654, 0.5549, 0.2973], ["O", 0.5718, 0.0026, 0.6063], ["Ta", 0.069, 0.2969, 0.9108], ["Zr", 0.2995, 0.4853, 0.0334], ["Zr", 0.2536, 0.7683, 0.5447], ["O", 0.8576, 0.8355, 0.517], ["O", 0.3528, 0.1688, 0.5852], ["O", 0.9245, 0.8432, 0.1616], ["O", 0.7309, 0.4182, 0.2439], ["Zr", 0.0356, 0.0194, 0.1441], ["O", 0.2761, 0.6288, 0.1577], ["O", 0.139, 0.8665, 0.1636], ["Zr", 0.5676, 0.8996, 0.9563], ["O", 0.7448, 0.8435, 0.9942], ["O", 0.2912, 0.8476, 0.7274], ["O", 0.0635, 0.7423, 0.8191], ["O", 0.2141, 0.2996, 0.0092], ["Ta", 0.7679, 0.6925, 0.8885], ["O", 0.8361, 0.2027, 0.8015], ["O", 0.9322, 0.3517, 0.032], ["O", 0.496, 0.8781, 0.7935], ["O", 0.8777, 0.3079, 0.5458], ["O", 0.0098, 0.1456, 0.9637], ["O", 0.6178, 0.2356, 0.5508], ["O", 0.1033, 0.8738, 0.6155], ["Zr", 0.3659, 0.1719, 0.9395], ["O", 0.8001, 0.7978, 0.7641], ["O", 0.7935, 0.0765, 0.595], ["O", 0.0777, 0.2185, 0.7557], ["O", 0.6199, 0.9774, 0.1366], ["O", 0.2976, 0.6095, 0.4204], ["O", 0.4494, 0.3565, 0.9564]]}, "structure_after_r2scan": {"lattice_angstrom": [[11.225, -0.069, 0.185], [-0.069, 11.002, -0.179], [0.185, -0.179, 10.961]], "sites_fractional": [["O", 0.0139, 0.9881, 0.336], ["Zr", 0.9909, 0.7958, 0.3345], ["O", 0.0456, 0.6546, 0.2062], ["O", 0.7795, 0.5074, 0.4663], ["Zr", 0.407, 0.711, 0.7744], ["Zr", 0.2159, 0.2902, 0.6376], ["Zr", 0.4447, 0.5571, 0.5193], ["Zr", 0.4491, 0.2647, 0.4615], ["Zr", 0.9554, 0.4883, 0.5195], ["Zr", 0.4028, 0.9988, 0.6755], ["O", 0.3581, 0.395, 0.5622], ["O", 0.4609, 0.4985, 0.1597], ["O", 0.2106, 0.3853, 0.8031], ["O", 0.6879, 0.0282, 0.8583], ["O", 0.6471, 0.3272, 0.7948], ["O", 0.2509, 0.0635, 0.2769], ["O", 0.9583, 0.6012, 0.6702], ["Zr", 0.4497, 0.6946, 0.2085], ["O", 0.1621, 0.8242, 0.3948], ["O", 0.1447, 0.5654, 0.9613], ["O", 0.5369, 0.6525, 0.3761], ["O", 0.212, 0.4102, 0.2026], ["O", 0.3229, 0.9434, 0.5143], ["Zr", 0.5559, 0.488, 0.8578], ["O", 0.8478, 0.0558, 0.1177], ["O", 0.0618, 0.2067, 0.2093], ["O", 0.2297, 0.8318, 0.9558], ["O", 0.8159, 0.2112, 0.3119], ["O", 0.4387, 0.0229, 0.0017], ["O", 0.5563, 0.4263, 0.43], ["O", 0.3939, 0.579, 0.9065], ["O", 0.4492, 0.7949, 0.0503], ["Zr", 0.7225, 0.9353, 0.5065], ["Zr", 0.1755, 0.0095, 0.4296], ["Zr", 0.6537, 0.1534, 0.7242], ["O", 0.6416, 0.6939, 0.1686], ["O", 0.7205, 0.9745, 0.3334], ["O", 0.8036, 0.7297, 0.3263], ["O", 0.4016, 0.233, 0.1268], ["Zr", 0.9473, 0.1622, 0.6368], ["O", 0.0375, 0.6427, 0.4486], ["Zr", 0.109, 0.5525, 0.7719], ["O", 0.6834, 0.2166, 0.0691], ["O", 0.6029, 0.6887, 0.8961], ["O", 0.9612, 0.9868, 0.753], ["O", 0.8979, 0.6587, 0.9842], ["O", 0.0048, 0.4347, 0.3349], ["Zr", 0.1448, 0.9251, 0.8215], ["Ta", 0.6973, 0.116, 0.2024], ["O", 0.0102, 0.918, 0.9711], ["O", 0.2641, 0.0724, 0.8076], ["Zr", 0.0667, 0.7384, 0.032], ["Zr", 0.3131, 0.9179, 0.1143], ["O", 0.6658, 0.4484, 0.0078], ["O", 0.5813, 0.2202, 0.2967], ["Zr", 0.7507, 0.8413, 0.1819], ["Zr", 0.961, 0.7869, 0.6567], ["O", 0.2209, 0.0835, 0.065], ["Zr", 0.8633, 0.0256, 0.9105], ["O", 0.1049, 0.423, 0.5928], ["O", 0.7545, 0.5298, 0.8099], ["Zr", 0.7201, 0.3278, 0.4373], ["Zr", 0.7995, 0.3738, 0.8938], ["O", 0.3783, 0.846, 0.2667], ["O", 0.9742, 0.4161, 0.8286], ["O", 0.1029, 0.1543, 0.5345], ["Zr", 0.6934, 0.5865, 0.318], ["Zr", 0.9255, 0.3262, 0.2169], ["O", 0.3099, 0.2702, 0.3527], ["O", 0.4348, 0.7357, 0.5836], ["Ta", 0.2437, 0.2284, 0.1997], ["O", 0.2522, 0.626, 0.6837], ["O", 0.4824, 0.1424, 0.7874], ["O", 0.5095, 0.5565, 0.6954], ["Zr", 0.5574, 0.3521, 0.1283], ["Zr", 0.1618, 0.5631, 0.3005], ["O", 0.5772, 0.9932, 0.6023], ["Ta", 0.0686, 0.2957, 0.9124], ["Zr", 0.2976, 0.4854, 0.0322], ["Zr", 0.2572, 0.7689, 0.5417], ["O", 0.8803, 0.8457, 0.5086], ["O", 0.3522, 0.1651, 0.5829], ["O", 0.9268, 0.8437, 0.1659], ["O", 0.7319, 0.4173, 0.2445], ["Zr", 0.0366, 0.0194, 0.1434], ["O", 0.2769, 0.6312, 0.1592], ["O", 0.1398, 0.8682, 0.1614], ["Zr", 0.5718, 0.8971, 0.954], ["O", 0.7548, 0.8512, 0.9866], ["O", 0.2917, 0.8504, 0.724], ["O", 0.0646, 0.7433, 0.8152], ["O", 0.2121, 0.3, 0.0081], ["Ta", 0.7741, 0.6913, 0.8805], ["O", 0.8367, 0.199, 0.8045], ["O", 0.9323, 0.352, 0.0364], ["O", 0.4938, 0.8746, 0.794], ["O", 0.8727, 0.3088, 0.551], ["O", 0.0098, 0.1429, 0.9637], ["O", 0.6129, 0.2329, 0.5501], ["O", 0.111, 0.8799, 0.6178], ["Zr", 0.3666, 0.1698, 0.9374], ["O", 0.8006, 0.7917, 0.7496], ["O", 0.7938, 0.0741, 0.5917], ["O", 0.0771, 0.214, 0.7541], ["O", 0.6198, 0.9749, 0.1368], ["O", 0.2946, 0.6096, 0.4231], ["O", 0.449, 0.3573, 0.9523]]}, "run_times": ["r²SCAN and HSE06 on the channel's crystal in our DFT code (4 atoms): 11 s on 16 vCPUs (Intel Xeon).", "melt, quench and vibrations of the glass with PET-MAD, 6 runs (107 atoms): 2,308 to 2,404 s each on 4 vCPUs (AMD EPYC).", "r²SCAN relaxation of the glass in our DFT code, 6 runs (107 atoms): 113 to 614 s each on 16 vCPUs (AMD EPYC, Intel Xeon).", "levels of the glass in our DFT code, once with HSE06 and twice with dielectric-dependent PBE0, 6 runs (107 atoms): 336 to 632 s each on 16 vCPUs (AMD EPYC, Intel Xeon).", "melt and quench of the insulator on the channel with PET-MAD, 10 runs (284 atoms): 1,248 to 1,558 s each on 16 vCPUs (AMD EPYC, Intel Xeon).", "r²SCAN relaxation of the stack in our DFT code, 10 runs (374 atoms): 373 to 942 s each on 16 vCPUs (AMD EPYC, Intel Xeon)."]}